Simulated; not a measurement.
{"formula": "Y4AuS2", "space_group": "Cmcm", "property": "plasma frequency and Fermi velocity", "method": {"name": "r²SCAN", "program": "The DFT code and BoltzTraP2 26.3.1", "known_error": "In our tests on 28 metals, its plasma frequencies missed the measured ones by 13% in the median and were mostly too high, most of all in the magnets Fe and FeSn, at 1.7 and 2.6 times the measured."}, "notes": ["BoltzTraP2 interpolated the bands from 2085 irreducible k-points. The sums over the Fermi surface are at 300 K, without spin–orbit coupling. The plasma frequency is Drude's, unscreened. All electrons are taken to have one mean free path λ, which isn't calculated. Correlations that make electrons heavier are left out."], "values": {"plasma_frequency_eV": 2.34, "rms_fermi_velocity_1e5_m_per_s": 3.33, "resistivity_times_mean_free_path_1e-16_ohm_m2": 32.5, "lowest_plasma_frequency_eV": 1.68, "highest_plasma_frequency_eV": 3.21, "resistivity_times_mean_free_path_along_best_axis_1e-16_ohm_m2": 19.7, "resistivity_times_mean_free_path_along_worst_axis_1e-16_ohm_m2": 54.2}, "structure": {"cell": {"a": 3.883, "b": 12.815, "c": 13.61}, "sites": [["Y", "4a", 0, 0, 0], ["Y", "4c", 0, 0.4406, 0.25], ["Y", "8f", 0, 0.2749, 0.6215], ["Au", "4c", 0, 0.1121, 0.25], ["S", "8f", 0, 0.363, 0.0598]], "relaxed_in": "r²SCAN", "starting_structure": "a calculated one from the Alexandria database"}, "ground_state": {"method": "r²SCAN", "program": "dft", "energy_above_hull_meV_per_atom": 2, "magnetic_order": "none"}, "notes_on_the_results": {"notes": ["The plasma frequency is 3.21 eV along a, 1.83 along c and 1.68 along b, with a root mean square of 2.34. On their own k-mesh, these sums have 0.46 states per eV and atom at the Fermi level.", "The resistivity times λ is 19.7 × 10⁻¹⁶ Ω m² along a, 43.3 along c and 54.2 along b, with a harmonic mean of 32.5."]}, "run_times": {"this_property": ["r²SCAN single point with band energies, 10 runs (14 atoms, 180 k-points): from 12 s (bands at 54 k-points) to 51 s (bands at 1,043 k-points) on 16 vCPUs (AMD EPYC), summing to 4.8 min.", "BoltzTraP2, band interpolation and Boltzmann transport, 5 runs (14 atoms, 8 bands): from 3 s (54 irreducible k-points) to 25 s (2,085 irreducible k-points) on 4 vCPUs (AMD EPYC), summing to 39 s.", "Together these used 80 vCPU-minutes."]}}